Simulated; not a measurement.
{"formula": "KSb2(PO4)(SO4)2", "space_group": "P-1", "property": "Bader charges", "method": {"name": "r²SCAN, with Bader's analysis of the density", "program": "our DFT code", "known_error": "In our tests on over 100 crystals, our DFT code's and VASP's mean charges of an element differed by 0.01 e in the median, and by about 0.3 e at most, in perchlorates, where our DFT code's match a calculation with all the electrons."}, "notes": ["Sites are numbered by element in the order of the structure's list, and are given only where an element's atoms differ by 0.05 e or more.", "A Bader charge is not an oxidation state: in a salt it's usually smaller, and in an alloy it also counts how the atoms share the space.", "Our own script averages the atoms' charges, and gives any maximum of the density on a bond between two like atoms of a non-metal or metalloid to those atoms.", "The values leave out spin–orbit coupling.", "The remaining notes are on the crystal's structure and ground state.", "The gap in r²SCAN is typically 20 to 30% too narrow, by our tests."], "values": {"mean_charges_e": {"K": 0.91, "Sb": 2.16, "P": 3.91, "S": 4.05, "O": -1.44}, "charges_of_unlike_sites_e": {"O1": -1.4, "O2": -1.49, "O3": -1.42, "O4": -1.49, "O5": -1.42, "O6": -1.42, "O7": -1.52, "O8": -1.41, "O9": -1.41, "O10": -1.4, "O11": -1.37, "O12": -1.49}, "mean_basin_volumes_Å3": {"K": 20.6, "Sb": 17.6, "P": 2.7, "S": 3.6, "O": 15.8}}, "structure": {"cell": {"a": 5.175, "b": 7.951, "c": 12.629, "alpha": 82.52, "beta": 87.62, "gamma": 86.72}, "sites": [["K", "2i", 0.2266, 0.3402, 0.1492], ["Sb", "2i", 0.2799, 0.2332, 0.4622], ["Sb", "2i", 0.3121, 0.1968, 0.8324], ["P", "2i", 0.2336, 0.5347, 0.6429], ["S", "2i", 0.2027, 0.8882, 0.3399], ["S", "2i", 0.2395, 0.7791, 0.0188], ["O", "2i", -0.0018, 0.6904, 0.0577], ["O", "2i", 0.0137, 0.3478, 0.36], ["O", "2i", 0.0715, 0.1074, 0.6877], ["O", "2i", 0.2102, 0.4263, 0.7529], ["O", "2i", 0.2224, 0.8321, 0.4557], ["O", "2i", 0.243, 0.9445, 0.0569], ["O", "2i", 0.2493, 0.4357, 0.5476], ["O", "2i", 0.2708, 0.7799, 0.9042], ["O", "2i", 0.3135, 0.0559, 0.3112], ["O", "2i", 0.3543, 0.7611, 0.2803], ["O", "2i", 0.4643, 0.667, 0.072], ["O", "2i", 0.475, 0.6385, 0.6444]], "relaxed_in": "r²SCAN", "starting_structure": "a calculated one from the Materials Project"}, "ground_state": {"method": "r²SCAN", "program": "our DFT code", "energy_above_hull_meV_per_atom": 0, "magnetic_order": "none"}, "run_times": {"this_property": ["Our DFT code, r²SCAN single point with Bader charges (36 atoms, 84 k-points): 30 s on 16 vCPUs (AMD EPYC)."]}}